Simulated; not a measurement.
{"formula": "Ba3Sr4Mg", "space_group": "P4/mmm", "property": "magnetic moments under pressure", "method": {"name": "r²SCAN, from cells of slightly less and more volume with the shape and atoms relaxed, at 0 K", "program": "dft", "known_error": "In our tests of r²SCAN on three strongly magnetic metals, the net moment's fall with pressure was within 12% of the measured one in two of them, but three times too small in YFe₂, and in 29 crystals whose d ln m/d ln V was 1 or more, another meta-GGA found no magnetic order in half, and typically differed by a factor of two in the rest."}, "caution": "Some of these results are doubtful; see the notes after them.", "values": {"log_moment_slope_with_log_volume": -0.01, "hydrostatic_bulk_modulus_GPa": 11.2}, "structure": {"cell": {"a": 4.245, "c": 24.704}, "sites": [["Ba", "1a", 0, 0, 0], ["Ba", "2g", 0, 0, 0.2771], ["Sr", "2h", 0.5, 0.5, 0.1367], ["Sr", "2h", 0.5, 0.5, 0.4158], ["Mg", "1b", 0, 0, 0.5]], "relaxed_in": "r²SCAN", "starting_structure": "a calculated one from the Alexandria database"}, "ground_state": {"method": "r²SCAN", "program": "dft", "energy_above_hull_meV_per_atom": 23, "magnetic_order": "ferrimagnetic", "kind_of_order_is_decided_in_this_method": false}, "notes_on_the_results": {"notes": ["With 2% less and more volume (steps of 0.02 in ln V), and the shape and atoms relaxed, in the same magnetic order, the pressure changes by +0.23 and −0.22 GPa, which is a bulk modulus of 11.2 GPa. Each 1% of volume changes a by 0.37% and c by 0.26%.", "The integral of the spin density's size, which is 0.48 μB per atom, changes by +0.01% when squeezed and by −0.04% when stretched, so d ln m/d ln V is −0.01. The net moment changes by +0.040 and −0.040 μB per formula unit.", "Its elastic constants didn't settle whether the structure is mechanically stable, and these results are for it with its symmetry kept.", "The remaining notes are on the crystal's structure and ground state.", "DFT often gives a metal weak moments that the real one lacks, so this one's may not be real."]}, "run_times": {"this_property": ["r²SCAN relaxation in a fixed cell, 8 runs (8 atoms, 196 k-points, spin-polarised): from 16 s (1 step) to 2.2 min (3 steps) on 16 vCPUs (AMD EPYC), summing to 6.5 min."]}}